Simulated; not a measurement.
{"formula": "LaGa2Al", "space_group": "Cmcm", "property": "plasma frequency and Fermi velocity", "method": {"name": "r²SCAN", "program": "The DFT code and BoltzTraP2 26.3.1", "known_error": "In our tests on 28 metals, its plasma frequencies missed the measured ones by 13% in the median and were mostly too high, most of all in the magnets Fe and FeSn, at 1.7 and 2.6 times the measured."}, "notes": ["BoltzTraP2 interpolated the bands from 10176 irreducible k-points. The sums over the Fermi surface are at 300 K, without spin–orbit coupling. The plasma frequency is Drude's, unscreened. All electrons are taken to have one mean free path λ, which isn't calculated. Correlations that make electrons heavier are left out."], "values": {"plasma_frequency_eV": 3.77, "rms_fermi_velocity_1e5_m_per_s": 6.03, "resistivity_times_mean_free_path_1e-16_ohm_m2": 22.9, "lowest_plasma_frequency_eV": 2.88, "highest_plasma_frequency_eV": 5.09, "resistivity_times_mean_free_path_along_best_axis_1e-16_ohm_m2": 13.6, "resistivity_times_mean_free_path_along_worst_axis_1e-16_ohm_m2": 35.3}, "structure": {"cell": {"a": 6.719, "b": 11.576, "c": 4.496}, "sites": [["La", "4c", 0, 0.1659, 0.25], ["Ga", "8g", 0.2079, 0.4266, 0.25], ["Al", "4c", 0, 0.6277, 0.25]], "relaxed_in": "r²SCAN", "starting_structure": "a calculated one from the Open Quantum Materials Database"}, "ground_state": {"method": "r²SCAN", "program": "dft", "energy_above_hull_meV_per_atom": 62, "magnetic_order": "none"}, "notes_on_the_results": {"notes": ["The plasma frequency is 5.09 eV along c, 2.91 along b and 2.88 along a, with a root mean square of 3.77. On their own k-mesh, these sums have 0.33 states per eV and atom at the Fermi level.", "The resistivity times λ is 13.6 × 10⁻¹⁶ Ω m² along c, 34.5 along a and 35.3 along b, with a harmonic mean of 22.9.", "The remaining notes are on the crystal's structure and ground state.", "The crystal lies 62 meV per atom above another structure of this formula, one built by analogy with a form of LaZn₂Al, in space group C2/m."]}, "run_times": {"this_property": ["r²SCAN single point with band energies (8 atoms, 240 k-points, bands at 80 k-points): 16 s on 4 vCPUs (AMD EPYC).", "r²SCAN single point with band energies, 14 runs (8 atoms, 240 k-points): from 7 s (bands at 207 k-points) to 40 s (bands at 2,544 k-points) on 16 vCPUs, summing to 4.2 min.", "BoltzTraP2, band interpolation and Boltzmann transport, 4 runs (8 atoms, 4 bands): from 4 s (80 irreducible k-points) to 12 s (1,386 irreducible k-points) on 4 vCPUs (Intel Xeon), summing to 29 s.", "BoltzTraP2, band interpolation and Boltzmann transport, 2 runs (8 atoms, 4 bands): 43 s (3,794 irreducible k-points) and 6.2 min (10,176 irreducible k-points) on 32 vCPUs (Intel Xeon).", "Together these used 4.8 vCPU-hours."]}}